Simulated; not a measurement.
{"formula": "MgHf4N5", "space_group": "I4/m", "property": "orbital make-up of the electronic states", "method": {"name": "r²SCAN, with Löwdin's projections of the states", "program": "our DFT code", "known_error": "In our tests on 61 crystals, our DFT code and VASP agreed within 0.05 eV on a centre and 1 point on a share nine times in ten, but another choice of orbitals often changes a share by 10 to 60% of itself, and typically moves a centre by 0.1 eV, or by 0.3 for an early metal's d and 0.7 for a metal's p."}, "notes": ["Our DFT code projects the states on free atoms' orbitals, made orthogonal by Löwdin's method, and our own script averages over energy, so counts and shares are approximate.", "A shell's centre is the mean energy of the middle 80% of its filled states, over all its element's atoms, and its marks are the means around their 10% and 90% points. Its count includes its share of the bonds, so a formally empty shell has one too.", "What a shell has below the lowest energy that is counted, as in the 2s bands of N, O and F, is left out, so its count can be short.", "Energies are from the Fermi level, and states are counted down to −12 eV. A shell may have gaps between its marks, so its centre is a mean and needn't be a level. Weight in a distant band can pull a mark far out, and the centre too.", "Densities of states are of both spins, and are converged to about 5%, except beside narrow peaks and in dips. Those at the Fermi level are averaged over about 0.1 eV, so beside a steep edge they take in its tail.", "The rest of the states lies in shells that aren't named, such as most elements' outer s, or in no orbital, as between the atoms. Most metals' empty p shells aren't projected on, so their neighbours' counts and shares take in part of that weight.", "These states are calculated without spin–orbit coupling, which would split Hf 5d."], "structure": {"cell": {"a": 7.115, "c": 4.48}, "sites": [["Mg", "2a", 0, 0, 0], ["Hf", "8h", 0.2015, 0.3958, 0], ["N", "2b", 0, 0, 0.5], ["N", "8h", 0.0962, 0.7022, 0]], "relaxed_in": "r²SCAN", "starting_structure": "a calculated one from the Open Quantum Materials Database"}, "values": {"filled_shells": {"Hf 5d": {"electrons_per_atom": 2.3, "centre_eV": -4.79, "lower_mark_eV": -7.5, "upper_mark_eV": -0.7}, "N 2p": {"electrons_per_atom": 4.3, "centre_eV": -5.39, "lower_mark_eV": -7.3, "upper_mark_eV": -3.7}}, "states_at_the_fermi_level_per_eV_per_atom": 0.19, "mean_states_per_eV_per_atom_in_ranges_from_the_fermi_level": {"−1.5 to 0 eV": 0.16, "−0.3 to 0 eV": 0.19, "0 to 0.3 eV": 0.2, "0 to 1.5 eV": 0.25}, "shares_at_the_fermi_level_percent": {"Hf 5d": 77, "N 2p": 19, "the rest": 4}, "states_at_the_fermi_level_per_eV_per_atom_of_its_element": {"Hf 5d": 0.36, "N 2p": 0.071}}, "ground_state": {"method": "r²SCAN", "program": "our DFT code", "energy_above_hull_meV_per_atom": 17, "magnetic_order": "none"}, "notes_on_the_results": {"notes": ["Within 1.5 eV of the Fermi level the density of states, per eV and atom and averaged over about 0.1 eV, is highest (0.34) at the upper end of that range. Within 1.5 eV of the Fermi level it is lowest (0.10) at the lower end of that range."]}, "run_times": {"this_property": ["Our DFT code, r²SCAN single point with density of states (10 atoms, 9×9×9 k-mesh, 17×17×17 k-mesh for the density of states): 29 s on 16 vCPUs (AMD EPYC)."]}}